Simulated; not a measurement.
{"formula": "VGe2", "space_group": "P6_222", "property": "dilute substitutional solute", "of": {"solute": "Ga"}, "method": {"name": "r²SCAN supercell, relaxed in a fixed cell and corrected for its strain", "program": "dft", "known_error": "In pure non-magnetic metals, plain r²SCAN missed 22 measured heats of solution by 0.13 eV on average and up to 0.5, 32 changes of volume by 0.6 Å³ and up to 3.8, with transition metals' the worst, and 18 bindings with a vacancy by 0.07 eV and up to 0.2, and all three heats at saturation were 0.3 to 0.7 eV too high; no compound was checked; no magnet was checked in this functional."}, "notes": ["One atom of Ga took the place of one of Ge or V in a ferromagnetic supercell of 72 atoms that repeats every 9.6 Å, and the atoms were relaxed in the fixed cell. Each of two unlike sites was calculated."], "caution": "Some of these results are doubtful; see the notes after them.", "values": {"replaces": "Ge", "heat_of_solution_from_its_element_eV": -0.22, "chemical_potential_of_the_replaced_atom_for_that_heat_from_its_element_eV": 0.0, "heat_of_solution_at_saturation_eV": -0.06, "change_of_volume_Å3_per_solute_atom": -0.4}, "structure": {"cell": {"a": 4.775, "c": 6.582}, "sites": [["V", "3c", 0.5, 0, 0], ["Ge", "6i", 0.1662, 0.3324, 0]], "relaxed_in": "r²SCAN", "starting_structure": "a calculated one from the Materials Project"}, "ground_state": {"method": "r²SCAN", "program": "dft", "energy_above_hull_meV_per_atom": 95, "magnetic_order": "ferromagnetic"}, "notes_on_the_results": {"notes": ["Its heat of solution on Ge is −0.22 eV, counted from α-Ga (space group Cmce), so dissolving it gives off heat. By these energies the host lies above a mixture of other phases, and so can't grow in equilibrium. The conditions that those would set stand in for its growth, with a chemical potential, counted from the element at 0 K, of 0.00 eV for Ge. The heat would be 2.67 eV on V. At saturation the heat on Ge is −0.06 eV, with chemical potentials, counted from the elements at 0 K, of −0.16 eV for Ga and 0.00 eV for Ge, in equilibrium with elemental Ge, solid V₅Ge₃ from the Materials Project and solid V₂Ga₅ from the Materials Project. With little or no cost even then, it may dissolve far beyond the dilute limit, or form a compound that isn't listed. The host lies 95 meV per atom above its competing phases of other formulas, and is taken as level with them for the chemical potentials, which is a convention: setting them by the host and some of those phases could move a heat by many times that much.", "With the Ga on Ge, relaxing moves the nearest atoms: 5 Ge by 0.04 Å inwards on average; 5 V by 0.04 Å outwards on average. The Ga stays on the site, and as nearest neighbours has 5 Ge at 2.56 to 2.74 Å and 5 V at 2.63 to 2.79 Å. By the cell's stress and the host's bulk modulus, each atom of Ga would shrink the crystal by 0.4 Å³, or 3% of a mean atom's volume. The Ga has next to no moment. It changes the crystal's net moment by −1.02 μB.", "With the Ga on V, a check fails. It changes the moments of atoms over 5.4 Å away by up to 0.4 μB, so the supercell has left the crystal's magnetic state. That bears only on a much dearer site's figure.", "No site between the atoms was calculated. Each cell was relaxed again after the Ga had been pushed 0.3 Å off its place, so that no symmetry could hold it. That gained no more than 0.02 eV. A lower form may still have been missed. Zero-point motion and the entropy of vibrations are left out.", "The remaining notes are on the crystal's structure and ground state.", "Learned potentials relaxed some other structures of this formula and put them higher, and DFT didn't calculate them, so one may still be lower.", "DFT often gives a metal weak moments that the real one lacks, so this one's may not be real."]}, "run_times": {"this_property": ["Choice of a supercell: 3 s on 16 vCPUs (AMD EPYC).", "r²SCAN single point (9 atoms, 1,440 k-points, spin-polarised): 17 s on 16 vCPUs (AMD EPYC).", "r²SCAN single point, 2 runs (9 atoms, 1,440 k-points, spin-polarised): 36 to 78 s each on 4 vCPUs (Intel Xeon).", "r²SCAN single point (72 atoms, 180 k-points, spin-polarised): 15 min on 16 vCPUs (AMD EPYC).", "r²SCAN single point (72 atoms, 180 k-points, spin-polarised): 28 s on one H100 GPU.", "r²SCAN relaxation in a fixed cell, 3 runs (72 atoms, 18 k-points, spin-polarised): from 9 s (4 steps) to 12 s (6 steps) on one H100 GPU, summing to 31 s.", "r²SCAN relaxation in a fixed cell, 3 runs (72 atoms, 18 k-points, spin-polarised): from 85 s (3 steps) to 8.0 min (7 steps) on 16 vCPUs, summing to 13 min.", "Together these used 7.7 vCPU-hours and 58 s of an H100.", "Its runs, timed or not, include those on the perfect crystal, but not any shared ones behind its elements' energies and its competing phases."]}}